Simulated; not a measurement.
{"formula": "La0.25Gd1.75O3", "space_group": "Ia-3", "property": "random alloy", "of": {"alloy": "(La1-xGdx)2O3", "x": 0.875}, "method": {"name": "r²SCAN on a special quasirandom cell of 40 atoms, at 0 K and without the entropy of mixing; the gap is HSE06's without spin–orbit coupling, from that cell's highest filled level to its lowest empty one", "program": "The DFT code, and icet 4.0 for the arrangement"}, "notes": ["The gap is that of one small arrangement, whose outermost levels may lie on a few atoms, so it can differ in a larger cell.", "r²SCAN can choose the wrong magnetic order for an end member, or give one to a crystal that really has none.", "The cell holds only 2 La atoms, so it is a rough stand-in for a random alloy.", "The distances are means over each shared site's 6 nearest atoms.", "La could take 2 kinds of site, and which it prefers wasn't sought.", "Our list of phases has no other structure of this formula, so none was compared."], "structure": {"cell": {"a": 10.871}, "sites": [[{"La": 0.125, "Gd": 0.875}, "8a", 0, 0, 0], [{"La": 0.125, "Gd": 0.875}, "24d", 0.2807, 0, 0.25], ["O", "48e", 0.1004, 0.1413, 0.6294]], "relaxed_in": "r²SCAN", "starting_structure": "one between the relaxed La2O3 and Gd2O3, both begun in the structure of La2O3, which is a calculated one from the Materials Project"}, "values": {"band_gap_eV": 5.15, "mixing_energy_meV_per_atom": 5.5, "interaction_parameter_eV_per_shared_site": 0.126, "formation_energy_eV_per_atom": -3.711, "net_spin_moment_μB_per_atom": 0.0, "mean_sizes_of_spin_moments_in_atomic_spheres_μB": {"Gd": 6.85}, "density_g_per_cm3": 7.4, "volume_Å3_per_atom": 16.06, "volume_above_vegards_law_percent": -0.1, "mean_nearest_neighbour_distances_Å": {"La–O": 2.42, "Gd–O": 2.33}}, "ground_state": {"method": "r²SCAN", "program": "dft", "energy_above_hull_meV_per_atom": 6}, "notes_on_the_results": {"notes": ["The cell's spins were started in the ferrimagnetic order that was found for Gd2O3. No other start was tried, so a lower state may exist, and a real alloy's spins may be disordered. The mixing energy is taken from each end member's own lowest state, which for La2O3 has no moments.", "The structure is the supercell's average, in La2O3's symmetry, and the atoms lie up to 0.11 Å from its sites. A learned potential took the relaxation's first steps, and DFT finished it.", "The formation energy is relative to ferromagnetic hcp Gd, double hcp La and O₂ molecules."], "on_the_method": {"known_error": "In our tests on crystals other than halides to which it gave 4 to 6 eV, HSE06 missed 14 measured band gaps by 0.4 eV on average, nearly always too narrow, and 28 edges of absorption by as much, either way."}}, "run_times": {"this_property": ["The learned potential PET-MAD, first guess at the structure, which DFT may not use (40 atoms): 15 s on 4 vCPUs (AMD EPYC).", "r²SCAN single point, 61 runs: from 11 s (40 atoms, 4×4×4 k-mesh) to 1.9 min (40 atoms, 4×4×4 k-mesh, spin-polarised) on 16 vCPUs (AMD EPYC), summing to 31 min.", "r²SCAN single point (40 atoms, 16 k-points, spin-polarised, light settings): 38 s on 4 vCPUs (AMD EPYC).", "r²SCAN relaxation, 3 runs (40 atoms, 3×3×3 k-mesh): from 13 s (6 steps) to 70 s (spin-polarised, 4 steps) on 16 vCPUs (AMD EPYC), summing to 1.7 min.", "r²SCAN single point with band energies, 8 runs (40 atoms): from 12 s (3×3×3 k-mesh, bands at 19 k-points) to 4.8 min (4×4×4 k-mesh, bands at 81 k-points, spin-polarised) on 16 vCPUs (AMD EPYC), summing to 14 min.", "The learned potential PET-OMat, first guess at the structure, which DFT may not use (40 atoms): 12 s on 4 vCPUs (AMD EPYC).", "The learned potential PET-OMat, relaxations of the shaken end members, with the choice of their supercell (40 atoms): 27 s on 4 vCPUs (AMD EPYC).", "icet and the learned potential PET-OMat, search for a special quasirandom structure, and its relaxation to start DFT from (40 atoms): 37 s on 4 vCPUs (AMD EPYC).", "HSE06 single point with band energies (40 atoms, 8 k-points, bands at 3 k-points, spin-polarised): 2.4 min on 32 vCPUs (AMD EPYC).", "Together these used 14 vCPU-hours.", "Its runs, timed or not, include those on its pure end members."]}}